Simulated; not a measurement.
{"material": "amorphous SiO₂/largely crystalline HfO₂ with an oxide layer of 50% P and 50% U", "family": "dipole layers between amorphous silica and largely crystalline hafnia", "design": {"dopant": "U", "codopant": "P", "share": 50}, "added_cations_1e14_per_cm2": {"P": 3.63, "U": 3.63}, "method": "Learned potentials made this structure. NEP89 quenched the two films, and PET-MAD relaxed them, and then, with every mass set to 25 u, melted the middle of the stack at 5000 K, held it at 3200 K for 4.5 ps, cooled it to 1400 K in 9 ps and then to 100 K, and relaxed it. r²SCAN at 500 eV (PAW, Γ point, dipole correction) then relaxed it for up to 12 steps, towards 0.12 eV/Å. Atoms tagged 0 stayed where the potentials put them, and those tagged 2 moved as one body. The undoped stacks' and crystalline oxides' values were calculated beforehand in the DFT code, with the same PAW files. A threshold shift is the vacuum step of a blank, which is the same stack with a layer of HfO₂, less this stack's. In trials with P alone, no chain of bonds joined the silica to the hafnia in 3 of 16 cells. The shift of such a cell is that of two separate faces with the oxide between them, and not of a bonded gate stack.", "check_against_measurements": "This method missed its check: for six elements, differences between mean shifts were 0.32 V off, where 0.25 was allowed and predicting no change gives 0.44. That supports a large change's direction, and not its size. The other quantities are unchecked. No measured shift was compared for P. No measured shift was compared for U.", "limits": "There is no silicon channel, gate metal or fixed charge, and the layer was put at the interface by hand. The potentials have no explicit long-range electrostatics. PET-MAD's energies favour large dipoles more than r²SCAN's do, so it probably exaggerates differences between layers. The slab's free faces can set its gap. The melt's height is fixed by an assumed volume for each oxide, which the added thickness mostly repeats.", "note": "This is one small glass. Its step scatters from glass to glass by 0.6 to 1.2 V, depending on the layer, so only the mean of many is a prediction. A state's shares are as the DFT code divides it among the atoms, and another division would give other shares.", "zero_of_the_shifts": "The blank only adds HfO₂ to HfO₂, which should shift nothing, yet its vacuum step lies 0.26 ± 0.05 V from that of the stack with no layer, for an unknown cause. So the zero of these shifts is unsure by about that much, and those from the blank were mostly more negative than the measured ones.", "threshold_shift_of_all_cells_V": {"mean": -0.467, "standard_error": 0.073, "cells": 119, "mean_from_the_stack_with_no_layer": -0.19}, "r2SCAN": {"vacuum_step_hafnia_less_silica_eV": -0.631, "slab_gap_eV": 0.541, "highest_filled_state_shares": {"O": 0.96, "Si": 0.0, "Hf": 0.04, "U": 0.0, "P": 0.0}, "lowest_empty_state_shares": {"O": 0.09, "Si": 0.0, "Hf": 0.0, "U": 0.9, "P": 0.0}, "threshold_shift_V": -1.265, "largest_force_left_eV_per_angstrom": 1.804, "dopants": {"P": {"effective_coordination_number": 3.96, "oxygen_bond_angstrom": 1.537, "share_of_its_oxygens_on_Si": 0.06, "share_of_its_oxygens_on_Hf": 0.69}, "U": {"effective_coordination_number": 3.68, "oxygen_bond_angstrom": 1.972, "share_of_its_oxygens_on_Si": 0.19, "share_of_its_oxygens_on_Hf": 0.5}}, "Si_O_Si_bridges": 44, "oxygens_on_one_Si": 8, "O_O_bonds": 0}, "structure_from_the_learned_potentials": {"cell_angstrom": [10.5, 10.5, 31.0], "elements": "O O O O Si Si O Si Si Si Si O O Si O O O O Si O O O Si O O O Si Si O Si Si Si Si O O O O Si O O O Si O Si O O O O Si O O O O O O Si Si O Si O O O O O Si O O O O Si O O Hf O O O O O O O O O O O O O O Hf O Hf O Hf O O Hf O O O O O Hf Hf O Hf O O O O O Hf O Hf Hf Hf O Hf O Hf O Hf O O O O O O Hf Hf Hf O Hf O O O Hf Hf Hf O O O O Hf Hf O O O O O O O O O O O O O U O O P O O O U O U O O P P P O O U", "tags": "111001101011111101001001001001000101011101111011100000110100111010100101112111121122211222112212121121212222222112221212121211122212112121121112111111111111111111111111111111", "positions_angstrom": [[1.876, 4.431, 11.392], [0.193, 5.91, 13.26], [1.514, 8.273, 17.947], [1.158, 9.436, 7.514], [10.282, 9.322, 8.32], [7.474, 5.947, 12.249], [6.787, 2.36, 18.263], [3.871, 9.848, 6.828], [1.35, 3.527, 12.617], [7.702, 5.45, 6.779], [3.814, 0.225, 9.657], [4.523, 6.826, 11.391], [0.585, 6.518, 10.666], [10.323, 6.899, 12.069], [3.523, 0.041, 12.698], [10.322, 3.199, 12.195], [6.388, 6.367, 6.58], [0.704, 0.337, 12.165], [8.786, 3.986, 9.172], [4.925, 8.612, 6.658], [10.306, 4.401, 9.51], [4.45, 1.598, 9.149], [5.206, 7.167, 7.341], [8.68, 10.16, 11.72], [5.641, 7.363, 8.906], [8.546, 9.056, 5.74], [4.948, 7.208, 12.95], [4.771, 2.083, 7.636], [7.656, 3.997, 6.045], [1.144, 5.098, 10.104], [1.164, 9.407, 5.902], [3.706, 4.853, 8.236], [9.131, 0.048, 6.143], [4.784, 4.951, 9.443], [3.899, 6.18, 7.3], [8.192, 3.338, 10.534], [9.299, 10.493, 7.772], [8.736, 3.306, 12.054], [6.196, 0.61, 12.391], [6.312, 6.37, 13.28], [9.624, 7.906, 7.859], [10.24, 9.726, 11.5], [0.423, 1.346, 14.888], [7.748, 0.449, 12.773], [4.827, 9.886, 10.581], [0.422, 7.996, 5.494], [2.469, 0.646, 10.421], [6.808, 5.792, 10.785], [5.421, 6.279, 10.131], [3.931, 3.467, 7.404], [6.352, 2.299, 7.504], [4.395, 0.877, 6.593], [0.125, 0.099, 5.436], [2.744, 9.601, 5.643], [2.582, 9.678, 14.889], [2.247, 0.774, 12.011], [9.46, 7.758, 6.224], [0.202, 8.435, 12.339], [7.792, 2.586, 6.85], [8.871, 6.288, 6.003], [8.101, 4.566, 12.816], [8.246, 2.013, 12.889], [8.699, 6.95, 11.964], [8.246, 1.367, 5.861], [4.98, 10.068, 12.175], [8.867, 2.793, 8.061], [2.34, 2.248, 12.615], [2.251, 5.004, 8.935], [7.91, 5.144, 8.385], [5.338, 6.319, 17.366], [3.472, 9.816, 8.416], [10.447, 9.48, 9.912], [7.291, 2.033, 20.162], [4.924, 0.859, 16.781], [1.505, 9.467, 25.561], [1.337, 6.804, 15.604], [1.444, 3.888, 14.195], [9.278, 5.715, 19.926], [5.678, 6.866, 18.813], [6.748, 5.969, 25.564], [3.4, 9.466, 21.928], [8.521, 0.468, 16.849], [1.82, 7.717, 23.744], [9.563, 9.472, 25.511], [9.56, 5.976, 25.518], [5.695, 6.114, 21.353], [0.533, 3.068, 21.338], [5.6, 0.719, 25.132], [4.35, 4.226, 23.551], [8.192, 5.972, 24.042], [8.057, 7.998, 20.002], [7.233, 6.014, 19.869], [4.35, 0.719, 23.546], [7.076, 4.221, 23.748], [0.14, 5.262, 15.146], [7.075, 0.72, 23.748], [10.038, 10.383, 19.249], [4.306, 5.979, 25.509], [8.226, 5.952, 21.998], [7.42, 10.485, 19.952], [5.604, 4.221, 25.136], [4.357, 7.638, 21.451], [7.074, 7.721, 23.75], [5.007, 4.122, 21.433], [1.823, 0.719, 23.744], [9.602, 0.721, 23.558], [9.562, 2.47, 25.513], [6.749, 9.471, 25.564], [1.821, 4.223, 23.738], [2.938, 9.468, 24.028], [4.307, 9.472, 25.501], [3.705, 0.801, 21.129], [1.976, 4.442, 21.01], [0.358, 0.719, 25.139], [9.601, 4.223, 23.559], [5.6, 7.72, 25.136], [0.73, 8.05, 20.257], [0.358, 4.22, 25.139], [1.309, 4.35, 16.658], [0.355, 7.718, 25.142], [6.833, 4.118, 20.357], [1.504, 5.966, 25.562], [3.401, 2.97, 16.783], [1.505, 2.473, 25.555], [1.718, 3.469, 19.11], [3.18, 5.918, 21.912], [0.514, 1.931, 19.571], [2.941, 5.97, 24.03], [8.19, 9.471, 24.04], [4.307, 2.471, 25.5], [9.325, 4.136, 21.356], [6.749, 2.47, 25.56], [5.429, 2.081, 21.042], [8.447, 9.275, 21.912], [8.192, 2.47, 24.038], [2.928, 4.678, 17.97], [2.939, 2.472, 24.026], [3.874, 4.458, 19.812], [8.167, 2.563, 21.971], [9.603, 7.718, 23.558], [3.162, 2.841, 21.842], [5.61, 2.744, 16.874], [9.748, 7.198, 21.384], [4.35, 7.719, 23.548], [5.467, 8.747, 12.912], [3.217, 7.908, 19.771], [0.082, 9.289, 15.881], [4.167, 9.088, 17.199], [8.018, 0.025, 14.303], [8.843, 6.189, 15.603], [8.551, 8.02, 17.274], [6.447, 6.892, 16.261], [1.921, 0.842, 20.397], [3.711, 6.534, 16.997], [0.47, 5.657, 21.738], [6.796, 2.616, 15.336], [2.779, 8.11, 15.766], [2.522, 0.458, 17.324], [3.825, 7.098, 14.078], [1.821, 7.578, 19.297], [5.131, 4.686, 17.337], [9.163, 2.758, 19.669], [7.807, 5.641, 17.831], [8.659, 1.75, 15.37], [1.753, 6.035, 19.126], [1.682, 2.236, 16.001], [9.484, 3.491, 15.496], [4.298, 0.258, 19.153], [7.977, 6.705, 16.755], [7.43, 9.207, 20.765], [3.977, 0.041, 17.672], [6.002, 8.892, 21.184], [0.319, 1.658, 17.453], [10.134, 9.693, 17.553]]}, "structure_after_r2SCAN": {"cell_angstrom": [10.5, 10.5, 31.0], "elements": "O O O O Si Si O Si Si Si Si O O Si O O O O Si O O O Si O O O Si Si O Si Si Si Si O O O O Si O O O Si O Si O O O O Si O O O O O O Si Si O Si O O O O O Si O O O O Si O O Hf O O O O O O O O O O O O O O Hf O Hf O Hf O O Hf O O O O O Hf Hf O Hf O O O O O Hf O Hf Hf Hf O Hf O Hf O Hf O O O O O O Hf Hf Hf O Hf O O O Hf Hf Hf O O O O Hf Hf O O O O O O O O O O O O O U O O P O O O U O U O O P P P O O U", "tags": "111001101011111101001001001001000101011101111011100000110100111010100101112111121122211222112212121121212222222112221212121211122212112121121112111111111111111111111111111111", "positions_angstrom": [[1.823, 4.476, 11.419], [0.204, 5.992, 13.331], [1.501, 7.916, 18.041], [1.158, 9.436, 7.514], [10.282, 9.322, 8.32], [7.459, 5.985, 12.268], [6.966, 1.977, 18.127], [3.871, 9.848, 6.828], [1.295, 3.475, 12.56], [7.702, 5.45, 6.779], [3.852, 0.21, 9.669], [4.453, 6.719, 11.364], [0.516, 6.513, 10.685], [10.296, 6.938, 12.096], [3.472, 0.054, 12.723], [10.267, 3.154, 12.163], [6.388, 6.367, 6.58], [0.691, 0.37, 12.149], [8.786, 3.986, 9.172], [4.925, 8.612, 6.658], [10.316, 4.386, 9.492], [4.45, 1.598, 9.149], [5.206, 7.167, 7.341], [8.672, 10.203, 11.855], [5.641, 7.363, 8.906], [8.546, 9.056, 5.74], [4.824, 7.054, 12.938], [4.771, 2.083, 7.636], [7.656, 3.997, 6.045], [1.124, 5.116, 10.095], [1.164, 9.407, 5.902], [3.706, 4.853, 8.236], [9.131, 0.048, 6.143], [4.817, 4.932, 9.414], [3.899, 6.18, 7.3], [8.146, 3.421, 10.526], [9.299, 10.493, 7.772], [8.672, 3.323, 12.051], [6.196, 0.392, 12.762], [6.244, 6.315, 13.279], [9.624, 7.906, 7.859], [10.196, 9.76, 11.524], [0.632, 1.107, 14.888], [7.803, 0.541, 12.958], [4.879, 9.957, 10.663], [0.422, 7.996, 5.494], [2.467, 0.58, 10.389], [6.824, 5.86, 10.79], [5.421, 6.265, 10.118], [3.931, 3.467, 7.404], [6.352, 2.299, 7.504], [4.395, 0.877, 6.593], [0.125, 0.099, 5.436], [2.744, 9.601, 5.643], [3.09, 9.399, 14.943], [2.234, 0.765, 11.965], [9.46, 7.758, 6.224], [0.212, 8.466, 12.344], [7.792, 2.586, 6.85], [8.871, 6.288, 6.003], [8.172, 4.644, 12.823], [7.999, 2.109, 12.774], [8.671, 7.026, 12.054], [8.246, 1.367, 5.861], [4.941, 10.012, 12.286], [8.867, 2.793, 8.061], [2.348, 2.264, 12.507], [2.251, 5.004, 8.935], [7.91, 5.144, 8.385], [5.352, 6.064, 17.463], [3.472, 9.816, 8.416], [10.384, 9.485, 9.93], [7.28, 1.757, 20.226], [4.727, 0.624, 16.909], [1.489, 9.16, 25.645], [1.402, 6.348, 15.848], [1.356, 3.772, 14.169], [9.259, 5.382, 20.024], [5.69, 6.614, 18.904], [6.731, 5.662, 25.648], [3.389, 9.16, 21.987], [8.396, -0.157, 16.981], [1.803, 7.409, 23.828], [9.546, 9.165, 25.595], [9.543, 5.669, 25.602], [5.687, 5.783, 21.434], [0.521, 2.783, 21.35], [5.584, 0.412, 25.216], [4.333, 3.919, 23.635], [8.175, 5.665, 24.126], [8.083, 7.711, 20.047], [7.22, 5.719, 19.969], [4.333, 0.412, 23.63], [7.059, 3.914, 23.832], [0.031, 5.085, 15.07], [7.058, 0.413, 23.832], [10.107, 10.039, 19.22], [4.289, 5.672, 25.593], [8.204, 5.658, 22.064], [7.44, 10.209, 20.054], [5.587, 3.913, 25.22], [4.369, 7.351, 21.556], [7.057, 7.414, 23.834], [4.987, 3.818, 21.537], [1.806, 0.412, 23.828], [9.586, 0.413, 23.642], [9.545, 2.163, 25.597], [6.732, 9.164, 25.648], [1.804, 3.916, 23.822], [2.921, 9.161, 24.112], [4.29, 9.164, 25.585], [3.65, 0.514, 21.247], [1.955, 4.18, 21.091], [0.341, 0.411, 25.223], [9.585, 3.916, 23.643], [5.583, 7.413, 25.22], [0.716, 7.732, 20.35], [0.341, 3.912, 25.224], [1.162, 3.997, 16.718], [0.339, 7.41, 25.226], [6.769, 3.804, 20.317], [1.488, 5.658, 25.646], [3.361, 2.837, 16.751], [1.488, 2.165, 25.639], [1.733, 3.124, 19.088], [3.194, 5.585, 21.978], [0.491, 1.655, 19.621], [2.924, 5.663, 24.115], [8.173, 9.164, 24.124], [4.291, 2.164, 25.584], [9.312, 3.848, 21.454], [6.732, 2.163, 25.644], [5.384, 1.782, 21.034], [8.466, 8.948, 21.983], [8.176, 2.163, 24.122], [2.986, 4.42, 18.096], [2.922, 2.165, 24.11], [3.86, 4.184, 19.86], [8.103, 2.276, 22.01], [9.586, 7.41, 23.642], [3.15, 2.579, 21.901], [5.54, 2.465, 16.954], [9.725, 6.928, 21.507], [4.333, 7.412, 23.632], [5.214, 8.61, 12.976], [3.205, 7.57, 19.867], [0.412, 8.918, 15.894], [3.904, 8.84, 17.336], [8.331, 0.243, 14.458], [8.77, 5.946, 15.603], [8.69, 7.736, 17.298], [6.465, 6.697, 16.38], [1.858, 0.607, 20.524], [3.75, 6.24, 17.041], [0.46, 5.374, 21.829], [6.796, 2.376, 15.512], [2.696, 7.808, 15.742], [2.292, 0.275, 17.448], [3.704, 6.802, 14.074], [1.81, 7.25, 19.414], [5.212, 4.411, 17.477], [9.142, 2.464, 19.715], [7.865, 5.396, 17.891], [8.602, 1.592, 16.171], [1.726, 5.708, 19.222], [1.586, 2.175, 15.983], [9.493, 3.208, 15.413], [4.118, -0.006, 19.247], [7.992, 6.458, 16.822], [7.452, 8.906, 20.833], [3.76, -0.2, 17.783], [6.024, 8.571, 21.246], [-0.034, 1.421, 17.347], [10.313, 9.325, 17.558]]}, "run_times": ["melt and quench of 2 cells with the learned potential PET-MAD, 64 runs (174 atoms): 2,369 to 5,615 s each on 4 vCPUs (AMD EPYC, Intel Xeon).", "r²SCAN relaxation, 128 runs (174 atoms): 483 to 8,116 s each on 16 vCPUs (AMD EPYC, Intel Xeon).", "HSE06 single point, 4 runs (174 atoms): 619 to 844 s each on 16 vCPUs (AMD EPYC)."]}